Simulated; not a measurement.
{"material": "amorphous Fe₆₀Ni₂₁Zr₁₉", "nominal_atomic_percent": {"Fe": 60.0, "Ni": 21.0, "Zr": 19.0}, "how_its_cells_were_made": "The learned potential PET-OMat-S 1.0 cooled 4 melts of about 100 atoms (starting temperature 1700 to 1900 K) at 13 to 15 K/ps, with its pressure corrected to DFT's, to 45% of their starting temperature, and then to 300 K in a few ps. VASP, in r²SCAN at one k-point, with collinear spin from a ferromagnetic start, then relaxed each glass's atoms and volume at 0 K. So fast a quench leaves more disorder than a real glass has, and the composition may really crystallise or unmix.", "cell": "Number 4 of 4. One cell's values scatter about the glass's.", "atoms_in_the_cell": {"Fe": 60, "Ni": 21, "Zr": 19}, "structure": {"method": "A learned potential's quench, relaxed in r²SCAN by VASP.", "cubic_cell_side_angstrom": 11.097, "positions_angstrom": {"Fe": [[0.95, 6.24, 9.59], [8.11, 10.12, 5.3], [6.83, 1.19, 5.61], [2.47, 1.99, 0.52], [7.47, 8.39, 7.12], [4.41, 0.57, 10.51], [8.5, 5.9, 0.26], [0.27, 7.67, 6.42], [7.61, 2.24, 7.9], [5.52, 2.17, 3.66], [2.19, 10.85, 4.33], [6.83, 0.26, 9.84], [9.12, 7.7, 5.38], [6.3, 9.55, 1.41], [11.0, 7.08, 3.87], [4.24, 9.36, 4.25], [4.69, 2.5, 1.02], [7.91, 4.27, 9.38], [2.11, 1.48, 9.22], [5.45, 6.43, 8.42], [9.5, 0.84, 6.35], [8.15, 5.62, 4.41], [10.74, 9.89, 10.83], [6.95, 5.92, 2.21], [8.43, 2.16, 10.42], [6.12, 2.51, 10.01], [1.97, 8.51, 4.88], [4.16, 2.99, 5.63], [7.47, 10.83, 7.57], [8.88, 7.35, 2.53], [1.22, 0.56, 2.16], [8.54, 9.23, 9.33], [1.31, 5.17, 7.52], [6.41, 3.49, 5.88], [10.13, 7.45, 10.49], [5.79, 10.03, 6.08], [5.18, 4.28, 2.4], [1.17, 9.88, 6.8], [5.71, 5.38, 4.44], [8.51, 0.92, 3.79], [9.26, 0.42, 8.98], [9.62, 7.27, 7.94], [1.91, 9.31, 2.47], [3.27, 5.2, 9.07], [9.77, 9.6, 7.13], [1.99, 6.9, 2.85], [0.36, 8.7, 8.84], [1.21, 3.82, 9.92], [0.19, 6.2, 1.19], [6.22, 7.6, 0.05], [1.79, 3.8, 5.57], [8.63, 10.84, 0.3], [4.0, 5.29, 6.51], [7.45, 3.45, 3.51], [10.77, 8.59, 1.81], [7.71, 6.97, 9.38], [1.99, 10.73, 11.05], [5.17, 7.72, 6.44], [2.83, 3.3, 7.73], [1.86, 6.16, 5.33]], "Ni": [[4.02, 7.02, 10.34], [6.24, 10.74, 3.71], [3.92, 7.09, 4.68], [3.52, 9.99, 6.55], [9.27, 2.2, 1.78], [0.64, 3.24, 1.59], [10.14, 11.08, 2.09], [7.48, 3.73, 0.95], [3.81, 3.03, 9.9], [4.21, 9.34, 0.1], [4.3, 0.64, 4.96], [0.97, 4.76, 3.48], [9.98, 5.25, 8.9], [2.81, 10.19, 8.91], [8.34, 8.5, 0.56], [0.38, 0.06, 8.57], [5.4, 3.93, 8.11], [8.29, 9.73, 2.75], [8.75, 3.04, 5.61], [9.99, 3.98, 10.96], [3.41, 4.97, 3.81]], "Zr": [[10.85, 2.19, 4.09], [10.97, 1.5, 10.97], [3.99, 11.08, 2.09], [2.65, 4.84, 0.91], [5.41, 9.21, 8.89], [6.68, 8.05, 4.21], [2.73, 2.57, 3.26], [1.88, 1.26, 6.42], [7.49, 5.61, 6.93], [5.65, 5.04, 10.81], [10.4, 5.09, 5.77], [4.45, 7.27, 2.06], [10.53, 2.85, 8.04], [2.77, 7.66, 7.72], [1.88, 8.03, 0.09], [6.87, 1.18, 1.52], [4.86, 1.17, 7.79], [10.68, 9.92, 4.41], [9.62, 4.68, 2.45]]}}, "density": {"method": "The volume that VASP's r²SCAN gave after the learned potential's quench.", "known_error": "Against 31 measured amorphous metals it was 3% high on average, and its root-mean-square error in a change was 9%.", "g_per_cm3": 7.67}}